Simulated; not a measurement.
{"step": "Al(CH3)3I* + Cu* → Al(CH3)2I* + Cu(CH3)*", "face": "Cu(111)", "about": "Part of a network of reactions for the thermal atomic layer deposition of Cu on itself. The slab was cut from the crystal at rev-vdW-DF2's lattice (a = 3.608 Å), and is 6.2 Å thick, with its lowest 50% of atoms held. In rev-vdW-DF2's tests of this slab with Cl, CO and an adatom, a finer k-mesh than the energies' moved an energy of adsorption by up to 0.02 eV (1.4%), a wider cell (where the site was the same) by 0.03 eV (2.2%), and more held layers by 0.04 eV (3.0%), where the percentages are of those energies' mean size.", "method": "Plane-wave PAW DFT in our DFT code. rev-vdW-DF2 made the structures and vibrations, from starts that learned potentials proposed, and r²SCAN+rVV10, optB88-vdW and RPBE are single points on those structures. optB88-vdW is close kin to rev-vdW-DF2, so their agreement shows little, and RPBE has no dispersion, so it binds large fragments too weakly. A star marks what is adsorbed. Each fragment is alone in its cell on a clean face, where a film that grows is crowded and rough. Energies are electronic, with no zero-point energy unless they say so. The slab is Cu64, with its lowest 32 atoms held, in a cell of 0.90 nm² by 25 Å, with a dipole correction. Its k-mesh is 2×2 shifted for structures and 4×4 shifted for energies, which are extrapolated from a Gaussian smearing of 0.2 eV. Each energy had a search for lower electronic states. rev-vdW-DF2's also tested for a magnet, and the other methods have spin only where it found one. Wavenumbers are with the slab held still, so by the reduced mass the stretch of a bond to one of its atoms is too low, by up to about half where that atom is much the lighter. Reactants and products are each at their lowest found, and apart, from runs that aren't among those timed here. Atoms count as bonded within 1.22 times the sum of their covalent radii plus 0.1 Å, and hollows of different stacking aren't told apart.", "search": "The learned potential PET-MAD began 36 scans and 80 guesses with the bonds half made, and refined the lowest. Another learned potential climbed from 32 copies of the lowest tops. DFT tried 4 of the lowest paths, and a lower one may exist. Moves between sites and conformers are taken to be faster than the step. One calculator jumped between all these structures, which is the likely cause of any warning on its trajectory's energy.", "known_errors": ["Against 15 barriers of small molecules on Ru, Rh, Ir and NiAl, derived from measurements (three are those of functionals that match molecular beams, one of them RPBE), the mean absolute error was 0.41 eV (46% of the mean size) in rev-vdW-DF2, 0.50 (55%) in r²SCAN+rVV10, 0.35 (39%) in optB88-vdW and 0.16 (18%) in RPBE. On average rev-vdW-DF2 put the 7 from the gas 0.56 eV (77%) too low, the 5 splittings on the surface 0.29 eV (31%) too low and the 3 recombinations 0.28 eV (22%) too high. In rev-vdW-DF2, 29 differences between them of over 0.2 eV (0.87 on average) were 58% off, and 86% had the right sign. So rev-vdW-DF2 missed our pass mark (0.2 eV and 25%, with differences under 50% off and 85% right in sign). RPBE met it. Trends between faces are barely tested. No measured case had a halogen, a precursor or a large ligand, or was on Mo or a silicide.", "In all 26 whole reactions that were checked against tabulated enthalpies (of metal halides, carbonyls and RuO₄), all four methods put the way from the gaseous precursor to the film too far uphill, by a mean 1.6 to 1.9 eV a molecule (47% to 57% of the mean size). Their spread doesn't show this error, and how it's shared among the steps is unknown.", "A random 162 steps were searched again on PET-MAD alone, about three times as hard and from another seed. In rev-vdW-DF2 its top was over 0.1 eV lower (about 14% of a typical barrier) in 24, and that much higher in 11. Only 10 of the lower ones were converged saddles that lead to the products, and those were at most 0.5 eV lower.", "As a test of the program alone, VASP made r²SCAN+rVV10 single points on the same structures for 1099 steps of smaller fragments without spin. Its barriers differed from our DFT code's by a mean 0.004 eV (0.6% of their mean size), and by at most 0.03."], "outcome": "On the lowest proposed path DFT couldn't converge this step's saddle, so the barrier is only an estimate, which may be too high or too low. The top is no stationary point: DFT relaxed it with its reacting coordinates held where PET-MAD's path was highest, and with springs on any other bond within the adsorbate that was about to part. Its distances from the slab were held too, as a first relaxation slid away from that point or was otherwise unsound. ", "reaction_energy_eV": {"rev-vdW-DF2": -0.5, "r²SCAN+rVV10": -0.6, "optB88-vdW": -0.41, "RPBE": -0.43, "range": "0.19 eV, 39% of their mean size (0.19 eV without RPBE)", "signs": "agree"}, "in_rev-vdW-DF2": {"apart": {"Al(CH3)3I*": "I to 3 Cu", "Cu*": "Cu to 3 Cu", "Al(CH3)2I*": "Al to 3 Cu; I to 3 Cu", "Cu(CH3)*": "Cu to 3 Cu"}, "at_the_top": {"bonds_to_the_slab_Å": {"C10–Cu(s)": [2.2, 2.35], "Cu15–Cu(s)": [2.4, 2.41, 2.43]}, "own_bonds_Å": {"Al1–C2": 1.96, "Al1–C6": 1.97, "Al1–C10": 2.31, "Al1–I14": 2.68, "I14–Cu15": 2.57}, "bader_charge_e": -0.16, "bader_charges_e": {"Al1": 2.21, "C2": -0.72, "C6": -0.74, "C10": -0.56, "I14": -0.57, "Cu15": 0.14}, "work_function_eV": {"clean": 5.02, "with_it": 4.36}, "d_band_centre_of_the_bonded_atoms_when_clean_eV": -2.44, "largest_move_of_a_slab_atom_Å": 0.07, "wavenumbers_cm-1": "27i 23 25 54 69 88 91 104 113 125 130 144 167 180 190 204 224 242 318 551 570 616 662 686 693 745 828 873 1186 1205 1280 1341 1359 1384 1401 1406 2769 2830 2904 2928 2933 2983 3004 3015 3030"}}, "run_times": ["a search for a fragment's poses with the learned potential PET-MAD (78 atoms): 961 s on 16 vCPUs (Intel Xeon).", "a search for a step's saddles with the learned potential PET-MAD (79 atoms): 4,987 s on 16 vCPUs (Intel Xeon).", "rev-vdW-DF2 search for a saddle and its ends in our DFT code, with the learned potential PET-MAD choosing the steps (79 atoms): 7,333 s on 16 vCPUs (Intel Xeon).", "rev-vdW-DF2 relaxation of a slab in our DFT code (64 atoms): 33 s on 16 vCPUs (AMD EPYC).", "rev-vdW-DF2 single point on a slab in our DFT code, with a search for lower electronic states, 3 runs (64 to 79 atoms): 22 to 1,912 s each on 16 vCPUs (AMD EPYC, Intel Xeon).", "r²SCAN+rVV10 single point on a slab in our DFT code, with a search for lower electronic states, 2 runs (64 to 79 atoms): 210 to 339 s each on 16 vCPUs (AMD EPYC).", "optB88-vdW single point on a slab in our DFT code, with a search for lower electronic states, 2 runs (64 to 79 atoms): 73 to 235 s each on 16 vCPUs (Intel Xeon).", "RPBE single point on a slab in our DFT code, with a search for lower electronic states, 2 runs (64 to 79 atoms): 50 to 137 s each on 16 vCPUs (AMD EPYC).", "searches for saddles and their ends with a learned potential, and not DFT (79 atoms): 44 s on one shared H100.", "rev-vdW-DF2 relaxation of a held top in our DFT code, with the learned potential PET-MAD choosing the steps (79 atoms): 101 s on 16 vCPUs (Intel Xeon).", "rev-vdW-DF2 force constants of an adsorbate by finite differences in our DFT code, 3 runs (79 atoms): 500 to 789 s each on 16 vCPUs (AMD EPYC, Intel Xeon)."]}